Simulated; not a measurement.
{"formula": "CrMn2", "space_group": "P6_3/mmc", "property": "plasma frequency and Fermi velocity", "method": {"name": "r²SCAN", "program": "The DFT code and BoltzTraP2 26.3.1", "known_error": "In our tests on 28 metals, its plasma frequencies missed the measured ones by 13% in the median and were mostly too high, most of all in the magnets Fe and FeSn, at 1.7 and 2.6 times the measured."}, "notes": ["BoltzTraP2 interpolated the bands from 4884 irreducible k-points. The sums over the Fermi surface are at 300 K, without spin–orbit coupling, averaged over magnetic domains. The plasma frequency is Drude's, unscreened. All electrons are taken to have one mean free path λ, which isn't calculated. Correlations that make electrons heavier are left out.", "These are the figures of the magnetic order that is given, and can change much with that order.", "The remaining notes are on the crystal's structure and ground state.", "r²SCAN puts the magnetic metals Cr, Fe and Co too low in energy beside many of their compounds, so one that has been made can seem unstable, most of all where that element is among its competing phases.", "r²SCAN can give a metal moments that are too large, or that the real one lacks, and can choose the wrong order.", "r²SCAN's large moments on Cr or Mn made several metals' volumes over 5% too large in our tests."], "caution": "The crystal's structure or ground state is in some doubt; see the notes after the results.", "values": {"plasma_frequency_eV": 1.16, "rms_fermi_velocity_1e5_m_per_s": 1.17, "resistivity_times_mean_free_path_1e-16_ohm_m2": 49.2, "lowest_plasma_frequency_eV": 1.03, "highest_plasma_frequency_eV": 1.22, "resistivity_times_mean_free_path_along_best_axis_1e-16_ohm_m2": 46.7, "resistivity_times_mean_free_path_along_worst_axis_1e-16_ohm_m2": 55.1}, "structure": {"cell": {"a": 5.031, "c": 7.916}, "sites": [["Cr", "4f", "1/3", "2/3", 0.0668], ["Mn", "2a", 0, 0, 0], ["Mn", "6h", 0.8278, 0.6556, 0.25]], "relaxed_in": "r²SCAN", "starting_structure": "a calculated one from the Open Quantum Materials Database"}, "ground_state": {"method": "r²SCAN", "program": "dft", "energy_above_hull_meV_per_atom": 193, "magnetic_order": "antiferromagnetic"}, "notes_on_the_results": {"notes": ["The plasma frequency is 1.22 eV in the ab plane and 1.03 along c, with a root mean square of 1.16. On their own k-mesh, these sums have 0.55 states per eV and atom at the Fermi level.", "The resistivity times λ is 46.7 × 10⁻¹⁶ Ω m² in the ab plane and 55.1 along c, with a harmonic mean of 49.2.", "The remaining notes are on the crystal's structure and ground state.", "In its magnetic order, a distortion strains the crystal by up to 0.3% and shifts atoms by up to 0.05 Å, which is averaged out in the structure that is given."]}, "run_times": {"this_property": ["r²SCAN single point with band energies, 43 runs (24 atoms, 240 k-points, spin-polarised): from 40 s (bands at 52 k-points) to 5.5 min (bands at 257 k-points) on 16 vCPUs, summing to 82 min.", "BoltzTraP2, band interpolation and Boltzmann transport, 5 runs (24 atoms, 24 bands): from 11 s (275 irreducible k-points) to 45 s (1,840 irreducible k-points) on 4 vCPUs (AMD EPYC), summing to 1.7 min.", "BoltzTraP2, band interpolation and Boltzmann transport (24 atoms, 24 bands, 4,884 irreducible k-points): 96 s on 32 vCPUs (AMD EPYC).", "Together these used 23 vCPU-hours."]}}